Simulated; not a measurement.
{"formula": "Bi3AsSe3", "space_group": "P2_1/m", "property": "Seebeck coefficient against doping and temperature", "of": {"carriers": "electrons"}, "method": {"name": "Boltzmann equation at a constant relaxation time, on r²SCAN's bands with spin–orbit coupling and without rVV10", "program": "The DFT code and BoltzTraP2 26.3.1", "known_error": "In our tests on six undoped semimetals at 300 K, it had the wrong sign in four, and missed the measured coefficients by 9 to 177 μV/K. In later tests with the DFT code on ScAs and WSi₂, whose bands overlap by over 1 eV, it had the right signs, and missed their small coefficients by up to 7 μV/K. In our tests on 18 doped crystals with gaps under 1 eV in r²SCAN, it missed 76 measured coefficients by 24 μV/K in the median, and nine in ten by under 100. Our checks add no k-points between the lines that a note describes, so a value can occasionally be off by several times what they show, above all where many bands cross near an edge, as in a supercell."}, "notes": ["Each mass is that of one parabolic band with as many electrons and the same conductivity or Seebeck coefficient. Those are of the electrons alone, and count the undoped crystal's own among them.", "The values without an axis are for grains of all orientations side by side. In so low a symmetry the axes are the conductivity's principal ones, which are found anew at each doping and temperature.", "While one sign of carrier conducts, the coefficient depends on how the relaxation time changes with energy, and not on its length. The second set of values has scattering in proportion to the density of states, which in doped crystals missed measurements by more, nearly always falling short, and sometimes had the wrong sign.", "Doping only moves the Fermi level in the static crystal's bands, which is crude at 10²¹ per cm³. Phonon drag and polarons are left out, and whether the crystal can be so doped or so heated isn't calculated.", "The remaining notes are on the crystal's structure and ground state.", "Without spin–orbit coupling, the gap in r²SCAN+rVV10 of a compound of Pb, Bi or Po can be far wider than the real one, as it is in PbTe and Bi₂Te₃.", "With spin–orbit coupling a gap in r²SCAN+rVV10 is usually too narrow, so it needn't be nearer the real one than the gap without."], "caution": "Some of these results are doubtful; see the notes after them.", "structure": {"cell": {"a": 8.431, "b": 4.177, "c": 11.841, "beta": 93.71}, "sites": [["Bi", "2e", 0.1283, 0.25, 0.3645], ["Bi", "2e", 0.1584, 0.25, 0.881], ["Bi", "2e", 0.6295, 0.25, 0.3508], ["As", "2e", 0.1361, 0.25, 0.6317], ["Se", "2e", 0.0947, 0.25, 0.1315], ["Se", "2e", 0.6019, 0.25, 0.1188], ["Se", "2e", 0.6404, 0.25, 0.6198]], "relaxed_in": "r²SCAN+rVV10", "starting_structure": "a calculated one from the Alexandria database"}, "values": {"net_doping_per_cm3": [1e+18, 1e+19, 1e+20, 1e+21], "seebeck_coefficient_microvolt_per_K": {"300 K": [-71, -177, -71, -36], "600 K": [-39, -90, -138, -64], "900 K": [-56, -70, -144, -88]}, "seebeck_coefficient_with_scattering_by_density_of_states_microvolt_per_K": {"300 K": [9, null, -11, 0], "600 K": [-6, -19, -38, -7], "900 K": [-26, -28, -41, -18]}, "seebeck_coefficient_by_axis_microvolt_per_K": {"best conducting": {"300 K": [-19, -164, -61, -33], "600 K": [-12, -59, -122, -57], "900 K": [-48, -60, -126, -78]}, "second": {"300 K": [-193, -198, -84, -30], "600 K": [-157, -185, -154, -55], "900 K": [-146, -155, -176, -79]}, "third": {"300 K": [-169, -186, -81, -60], "600 K": [91, 2, -161, -101], "900 K": [null, null, -123, -130]}}, "conductivity_over_relaxation_time_1e18_per_ohm_m_s": {"300 K": [0.92, 2.4, 14, 79], "600 K": [4.0, 4.3, 13, 76], "900 K": [9.0, 9.2, 14, 71]}, "conductivity_over_relaxation_time_by_axis_1e18_per_ohm_m_s": {"best conducting": {"300 K": [1.9, 4.3, 23, 110], "600 K": [7.4, 7.8, 20, 100], "900 K": [15, 15, 21, 93]}, "second": {"300 K": [0.67, 2.3, 16, 93], "600 K": [3.1, 3.8, 15, 88], "900 K": [8.2, 8.6, 15, 82]}, "third": {"300 K": [0.18, 0.6, 3.8, 38], "600 K": [1.3, 1.3, 3.7, 39], "900 K": [4.3, 4.3, 5.2, 39]}}, "undoped_seebeck_coefficient_microvolt_per_K": {"300 K": -10, "600 K": -33, "900 K": -54}, "undoped_seebeck_coefficient_with_scattering_by_density_of_states_microvolt_per_K": {"300 K": 27, "600 K": -4, "900 K": -26}, "undoped_seebeck_coefficient_by_axis_microvolt_per_K": {"best conducting": {"300 K": 42, "600 K": -6, "900 K": -46}, "second": {"300 K": -153, "600 K": -153, "900 K": -145}, "third": {"300 K": -121, "600 K": 101, "900 K": null}}, "undoped_conductivity_over_relaxation_time_1e18_per_ohm_m_s": {"300 K": 0.89, "600 K": 3.9, "900 K": 9.0}, "undoped_conductivity_over_relaxation_time_by_axis_1e18_per_ohm_m_s": {"best conducting": {"300 K": 1.9, "600 K": 7.4, "900 K": 14}, "second": {"300 K": 0.58, "600 K": 3.1, "900 K": 8.2}, "third": {"300 K": 0.16, "600 K": 1.3, "900 K": 4.3}}, "undoped_carriers_of_each_sign_per_cm3": {"300 K": 1.7e+18, "600 K": 1.4e+19, "900 K": 5e+19}, "fermi_level_above_the_conduction_band_bottom_eV": {"300 K": [-0.01, 0.04, 0.15, 0.4], "600 K": [-0.01, 0.01, 0.12, 0.39], "900 K": [0.0, 0.01, 0.09, 0.37]}, "conductivity_mass_in_electron_masses": {"300 K": [0.11, 0.12, 0.2, 0.36], "600 K": [0.18, 0.18, 0.23, 0.37], "900 K": [0.24, 0.25, 0.27, 0.39]}, "seebeck_mass_in_electron_masses": {"300 K": [0.4, 0.43, 0.53, 1.2], "600 K": [0.54, 0.54, 0.63, 1.1], "900 K": [0.69, 0.7, 0.75, 1.0]}, "highest_power_factor_over_relaxation_time_1e10_W_per_m_K2_s": {"300 K": 10, "600 K": 32, "900 K": 58}, "doping_at_that_power_factor_per_cm3": {"300 K": 9e+20, "600 K": 7e+20, "900 K": 6e+20}, "seebeck_coefficient_at_that_power_factor_microvolt_per_K": {"300 K": -37, "600 K": -76, "900 K": -107}, "with_a_coefficient_of_at_least_100_microvolt_per_K": {"highest_power_factor_over_relaxation_time_1e10_W_per_m_K2_s": {"300 K": 9.1, "600 K": 30}, "doping_at_that_power_factor_per_cm3": {"300 K": 3e+19, "600 K": 3e+20}, "seebeck_coefficient_at_that_power_factor_microvolt_per_K": {"300 K": -131, "600 K": -101}}, "gap_of_these_bands_eV": 0.03}, "ground_state": {"method": "r²SCAN+rVV10", "program": "dft", "energy_above_hull_meV_per_atom": 59, "magnetic_order": "none"}, "notes_on_the_results": {"notes": ["The undoped crystal's own electrons and holes change the coefficient by 10 μV/K or more up to 10¹⁹ per cm³ at 300 K, up to 10¹⁹ at 600 K and up to 10²⁰ at 900 K, and the second set's often at heavier doping and lower temperature too. Those values hang on the gap, and on giving electrons and holes the same relaxation time. r²SCAN usually makes a gap too narrow. HSE06 gives these bands a gap of 0.04 eV.", "The bands have a gap of 0.03 eV, against a gap of 0.58 eV without spin–orbit coupling. A narrow gap or an overlap can change much with the method, and these results with it.", "Within 0.3 eV of their bottom, the conduction bands have minima at a point near k = (0.08, 0, −0.11) (2 valleys) and at a point near k = (0, 0.45, 0) (2 valleys, 0.01 eV higher). Here k is in the reciprocal axes of the conventional cell. Valleys with a barrier of under 15 meV between them count as one. Where two bands cross, the interpolation can make the crossing look like a valley.", "The sums count the calculated bands' states within 1.2 eV of the band edges, with BoltzTraP2's limit on the Fermi function's argument (fd._FD_XMAX) set to 60. For the second set, our script finds the mean squared velocity at each energy in bins of 0.005 meV, on up to eight randomly shifted k-meshes.", "BoltzTraP2 interpolated the bands from 2,435 k-points that symmetry leaves distinct, and misses further points near the edges by about 2 meV. The crystal's lattice planes lie up to 11.8 Å apart, so each k-point near a band edge was put on a line of 16 across the zone, at right angles to those planes. As a check, the sums were repeated with lines of half as many, and with a Fourier series that is smoother from one line to the next, and on a coarser mesh of the interpolated bands, each time with other random shifts. That changes the given tables of Seebeck coefficients and conductivities by 5% or less, with a coefficient's size taken as at least 86 μV/K and at most 500. Any that it changes by over 5%, or doesn't give, is null, as is an axis's coefficient wherever its conductivity is. So is any mass or power factor that rests on one, or itself changes by over 10%, or whose best doping isn't settled.", "The undoped values hang on the gap, and the coefficient above all on the assumption that electrons and holes have the same relaxation time. At 300 K the two sets disagree even in its sign, so the bands alone don't settle it.", "The highest power factor is sought among the dopings of 10¹⁷ to 10²¹ per cm³ that give the coefficient the carriers' own sign, and leave the Fermi level within 0.5 eV of the gap. At 300 and 600 K its coefficient is under 100 μV/K in size, so the carriers' own conduction of heat would leave a poor thermoelectric."]}, "run_times": {"this_property": ["r²SCAN single point (14 atoms, 24 k-points): 13 s on 4 vCPUs (AMD EPYC).", "r²SCAN single point (14 atoms, 100 k-points): 9 s on 16 vCPUs (AMD EPYC).", "r²SCAN single point with band energies, 4 runs (14 atoms, 60 k-points): from 9 s (bands at 22 k-points) to 17 s (bands at 120 k-points) on 16 vCPUs (AMD EPYC), summing to 54 s.", "r²SCAN single point with band energies (14 atoms, 60 k-points, bands at 11 k-points): 20 s on 4 vCPUs (AMD EPYC).", "r²SCAN+SOC single point with band energies, 6 runs (14 atoms, 48 k-points): from 26 s (bands at 33 k-points) to 3.2 min (bands at 171 k-points) on 16 vCPUs, summing to 10 min.", "r²SCAN+SOC single point with band energies, 10 runs (14 atoms, 48 k-points, bands at 176 k-points): 2.0 to 12 min each on 16 vCPUs (Intel Xeon), summing to 47 min.", "BoltzTraP2, band interpolation and Boltzmann transport, 4 runs (14 atoms, 13 bands): from 59 s to 1.8 min (both of those: 2,435 irreducible k-points) on 4 vCPUs (AMD EPYC), summing to 5.6 min.", "BoltzTraP2, band interpolation and search for valleys (14 atoms, 13 bands, 681 irreducible k-points): 16 s on 4 vCPUs (AMD EPYC).", "Together these used 16 vCPU-hours."]}}